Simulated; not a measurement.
{"formula": "AgRhF6", "space_group": "Fm-3m", "property": "magnetic ground state among collinear orders", "method": {"name": "r²SCAN", "program": "dft", "known_error": "On insulators without a U in our tests, it told rightly whether a magnet has a net moment or is an antiferromagnet in 124 of 135, missed measured ordered moments by 0.4 μB on average, and gave an order to 9 of 22 that really have none. Its competing phases and elements may have used any of our builds. Put on one zero, their energies agreed within 0.13 meV per atom in nine of ten, but about one magnetic run in fifty ended in another state."}, "notes": ["The moments are spins alone, and a site's is that within a sphere whose radius is about 0.4 of its atom's shortest bond. That holds only a third to three quarters of a 4d or 5d ion's spin."], "caution": "Some of these results are doubtful; see the notes after them.", "structure": {"cell": {"a": 8.369}, "sites": [["Ag", "4a", 0, 0, 0], ["Rh", "4b", 0.5, 0.5, 0.5], ["F", "24e", 0.2746, 0, 0]], "relaxed_in": "r²SCAN", "starting_structure": "a calculated one from the Open Quantum Materials Database"}, "values": {"magnetic_order": "ferromagnetic", "kind_of_order_is_decided_in_this_method": false, "net_moment_μB_per_formula_unit": 2.0, "magnetisation_T": 0.16, "site_moments_μB": {"Ag": 0.08, "Rh": 1.02, "F": 0.1}, "list_of_orders_from_another_structure_or_filling": [{"order": "parallel spins", "energy_meV_per_magnetic_atom": 0}, {"order": "spins opposed in all of the Rh–Rh pairs at 5.87 Å", "energy_meV_per_magnetic_atom": 0.5}, {"order": "spins opposed in 1/3 of the Rh–Rh pairs at 5.87 Å", "energy_meV_per_magnetic_atom": 0.7}, {"order": "spins opposed in 2/3 of the Rh–Rh pairs at 5.87 Å", "energy_meV_per_magnetic_atom": 0.7}]}, "ground_state": {"method": "r²SCAN", "program": "dft", "energy_above_hull_meV_per_atom": 63}, "notes_on_the_results": {"notes": ["By their coarse meshes of k-points, the list's energies can be several meV off.", "The runs in the list of orders had another structure, spin state or filling of the orbitals than the ground state, so their energies don't measure the coupling of its spins.", "The lowest orders that were compared lie within 1 meV per magnetic atom of each other, so in this method the crystal would order only below about 10 K, if at all, unless other pairs of spins couple more strongly.", "The crystal lies 63 meV per atom above another structure of this formula, one from Alexandria in space group R-3.", "The magnetic order is undecided, since the lowest states are too close to rank with confidence. One of them has opposed spins and no net moment, and the values are for another.", "This is the lowest state found from 21 collinear starts. The list's distances and energies, per Rh, are from rougher runs with fewer k-points, on one structure close to the final one. With the two compared states relaxed and with the full k-points, the best other state lies 0.6 meV per Rh higher.", "Parallel spins gain 97 meV per Rh on leaving the crystal's symmetry, under which the electrons share a degenerate level's orbitals equally. That comes from filling some of those orbitals rather than others, together with the distortion, and mostly from the filling if the atoms hardly move.", "A distortion to a lower symmetry strains the crystal by up to 1.5%, which is averaged out in the structure that is given.", "Without a U, the gap in r²SCAN of a compound with moments on an open d shell can be several times too narrow.", "The ground state leaves out spin–orbit coupling, which is strong on Rh, and can change or remove the moments, and with them the order and any gap."]}}